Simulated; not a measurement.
{"formula": "Tl2Ag2ThTe4", "space_group": "C2/m", "property": "relaxed structure and formation energy", "method": {"name": "r²SCAN+rVV10", "program": "our DFT code"}, "notes": ["The values with spin–orbit coupling rest on a further run, with no atom moved. All the others leave it out. In our tests on ThN and ThTe, the coupling raised the formation energy by 0.01 eV per atom in our DFT code, but by 0.06 and 0.03 in VASP.", "The hull is built from a list of measured and predicted phases of these elements, in the same method. Most of those were relaxed by a learned potential and then loosely by DFT, which in a few left the potential's cell as it was.", "In our tests the cohesive energies of 22 transition metals missed by 0.4 eV per atom on average, and a compound carries its elements' errors in proportion.", "In our tests the cohesive energies of Th to Cm missed by up to 1 eV per atom.", "Without spin–orbit coupling, which lowers free atoms of Tl, Pb, Bi and Po, the cohesive energy is too high.", "A label such as Te1 counts that element's sites, in the structure's order.", "The formation energy is relative to hcp Tl, fcc Ag, fcc Th and trigonal Te.", "Thorium has no stable isotope, so this crystal is radioactive.", "r²SCAN+rVV10 puts Cu's and Ag's filled d levels too high, so such a compound's gap is typically 0.6 to 1.1 eV too narrow, and can close."], "values": {"formation_energy_eV_per_atom": -0.673, "energy_above_hull_meV_per_atom": 12, "cohesive_energy_eV_per_atom": 3.72, "band_gap_eV": 1.15, "gap_is_direct": true, "least_direct_gap_eV": 1.15, "density_g_per_cm3": 8.01, "volume_Å3_per_atom": 31.5, "magnetic_order": "none", "formation_energy_with_spin_orbit_eV_per_atom": -0.639, "band_gap_with_spin_orbit_eV": 1.08, "least_direct_gap_with_spin_orbit_eV": 1.08, "dimensions_of_bonding": 3, "is_polar": false, "nearest_neighbours_Å": {"Ag–Te": 2.82, "Th–Te": 3.14, "Tl–Te": 3.39}, "neighbours": {"Tl": "7 Te at 3.39 to 3.68 Å and 1 Ag at 3.71 Å", "Ag": "4 Te (1 at 2.82, 2 at 2.86 and 1 at 2.92 Å), 2 Ag at 3.00 Å and 1 Tl at 3.71 Å [AgTe₄ tetrahedron, angles 101 to 117°]", "Th": "6 Te (4 at 3.14 and 2 at 3.15 Å) [ThTe₆ octahedron, angles 86 to 94°]", "Te1": "3 Ag (2 at 2.86 and 1 at 2.92 Å), 1 Th at 3.15 Å and 3 Tl (2 at 3.39 and 1 at 3.58 Å)", "Te2": "1 Ag at 2.82 Å, 2 Th at 3.14 Å and 4 Tl (2 at 3.61 and 2 at 3.68 Å)"}, "shortest_distances_of_other_pairs_Å": {"Ag–Th": 3.77}, "lowest_mixture_of_other_formulas": [{"formula": "TlAgThTe3", "space_group": "Cmcm", "share_of_atoms": 0.667, "formation_energy_eV_per_atom": -0.884, "structure_is_from": "OQMD"}, {"formula": "TlAgTe", "space_group": "Pnma", "share_of_atoms": 0.333, "formation_energy_eV_per_atom": -0.243, "structure_is_from": "the Materials Project"}], "energy_above_that_mixture_meV_per_atom": -2}, "structure": {"cell": {"a": 16.079, "b": 4.492, "c": 8.415, "beta": 111.1}, "sites": [["Tl", "4i", 0.1339, 0, 0.5752], ["Ag", "4i", 0.3124, 0, 0.0028], ["Th", "2a", 0, 0, 0], ["Te", "4i", 0.2053, 0, 0.2181], ["Te", "4i", 0.4861, 0, 0.2494]], "relaxed_in": "r²SCAN+rVV10", "before_relaxation": {"source": "a calculated one from the Alexandria database", "space_group": "C2/m", "cell": {"a": 16.226, "b": 4.533, "c": 8.542, "beta": 110.52}, "sites": [["Tl", "4i", 0.1357, 0, 0.58], ["Ag", "4i", 0.3159, 0, 0.0058], ["Th", "2a", 0, 0, 0], ["Te", "4i", 0.2032, 0, 0.2124], ["Te", "4i", 0.488, 0, 0.2482]]}}, "notes_on_the_results": {"notes": ["DFT reaches this structure both by itself and after a learned potential has taken the relaxation's first steps. No distortion of lower symmetry was looked for, except any that an order of spins or orbitals brings, so the crystal may be unstable against one.", "Through its 7 Te, Tl shares faces with 3 Tl and 1 Th, edges with 4 Tl, 3 Ag and 1 Th, and corners with 7 Ag and 6 Th. Through its 4 Te, Ag shares edges with 3 Tl, 2 Ag and 2 Th, and corners with 7 Tl, 2 Ag (Ag–Te–Ag 103°) and 1 Th. Through its 6 Te, Th shares faces with 2 Tl, edges with 2 Tl, 4 Ag and 2 Th, and corners with 12 Tl and 2 Ag.", "The crystal lies 12 meV per atom above another structure of this formula, one from our own calculations in space group C2/m too but with its atoms arranged differently. That structure has a formation energy of −0.685 eV per atom and 30.8 Å³ per atom, and is listed with 9 atoms in its primitive cell. On its own mesh of k-points, that structure's gap is 1.1 eV in r²SCAN+rVV10.", "No moments survive from a start with parallel spins.", "The band gap is direct, at Γ."], "on_the_method": {"known_error": "On compounds with a large volume per atom in our tests, it missed measured formation enthalpies by 0.06 eV per atom and volumes by 1.7% on average. Its competing phases and elements may have used any of our builds. Put on one zero, their energies agreed within 0.13 meV per atom in nine of ten, but about one magnetic run in fifty ended in another state."}}, "run_times": {"relaxation_and_ground_state": ["The learned potential PET-MAD, first guess at the structure, which DFT may not use (9 atoms): 14 s on 4 vCPUs (AMD EPYC).", "Our DFT code, r²SCAN+rVV10 single point, 3 runs (9 atoms): from 6 s (24 k-points) to 28 s (36 k-points, spin-polarised) on 4 vCPUs (Intel Xeon), summing to 62 s.", "Our DFT code, r²SCAN+rVV10 relaxation, 2 runs (9 atoms): 6 s (36 k-points, 7 steps) and 7 s (144 k-points, 4 steps) on 16 vCPUs (AMD EPYC).", "Our DFT code, r²SCAN+rVV10 relaxation, 2 runs (9 atoms, 24 k-points, 4 steps): 12 to 24 s each on 4 vCPUs (Intel Xeon).", "Our DFT code, r²SCAN+rVV10 single point with band energies (9 atoms, 36 k-points, bands at 85 k-points): 10 s on 16 vCPUs (Intel Xeon).", "Our DFT code, r²SCAN+rVV10 single point with band energies (9 atoms, 36 k-points, bands at 20 k-points): 13 s on 4 vCPUs (Intel Xeon).", "Our DFT code, r²SCAN+rVV10+SOC single point with band energies (9 atoms, 24 k-points, bands at 9 k-points): 12 s on 16 vCPUs (Intel Xeon).", "Together these used 18 vCPU-minutes."]}}